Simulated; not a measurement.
{"formula": "KTlMo2O8", "space_group": "P-3m1", "property": "orbital make-up of the electronic states", "method": {"name": "r²SCAN, with Löwdin's projections of the states", "program": "our DFT code", "known_error": "In our tests on 61 crystals, our DFT code and VASP agreed within 0.05 eV on a centre and 1 point on a share nine times in ten, but another choice of orbitals often changes a share by 10 to 60% of itself, and typically moves a centre by 0.1 eV, or by 0.3 for an early metal's d and 0.7 for a metal's p."}, "notes": ["Our DFT code projects the states on free atoms' orbitals, made orthogonal by Löwdin's method, and our own script averages over energy, so counts and shares are approximate.", "A shell's centre is the mean energy of the middle 80% of its filled states, over all its element's atoms, and its marks are the means around their 10% and 90% points. Its count includes its share of the bonds, so a formally empty shell has one too.", "What a shell has below the lowest energy that is counted, as in the 2s bands of N, O and F, is left out, so its count can be short.", "Energies are from the valence-band top, and states are counted down to −12 eV, or −17 for K 3p and Tl 6s. A shell may have gaps between its marks, so its centre is a mean and needn't be a level. Weight in a distant band can pull a mark far out, and the centre too.", "The shares of the highest filled and the lowest empty state are means over any states that are degenerate with them. Those within 0.3 eV can differ, since a flatter band nearby can outweigh that state.", "The rest of the states lies in shells that aren't named, such as most elements' outer s, or in no orbital, as between the atoms. Most metals' empty p shells aren't projected on, so their neighbours' counts and shares take in part of that weight.", "These states are calculated without spin–orbit coupling, which would split Tl 6p.", "The remaining notes are on the crystal's structure and ground state.", "In a wide-gap oxide of Ti, V, Nb, Ta, Mo or W, the gap in r²SCAN is typically 0 to 15% below the measured edge of absorption, by our tests."], "caution": "The crystal's structure or ground state is in some doubt; see the notes after the results.", "structure": {"cell": {"a": 5.906, "c": 7.318}, "sites": [["K", "1a", 0, 0, 0], ["Tl", "1b", 0, 0, 0.5], ["Mo", "2d", "1/3", "2/3", 0.2335], ["O", "2d", "1/3", "2/3", -0.0012], ["O", "6i", 0.1679, 0.8321, 0.309]], "relaxed_in": "r²SCAN", "starting_structure": "a calculated one from the Alexandria database"}, "values": {"filled_shells": {"K 3p": {"electrons_per_atom": 6.0, "centre_eV": -10.62, "lower_mark_eV": -10.7, "upper_mark_eV": -10.6}, "Tl 6s": {"electrons_per_atom": 0.7, "centre_eV": -5.61, "lower_mark_eV": -5.7, "upper_mark_eV": -3.4}, "Tl 6p": {"electrons_per_atom": 0.6, "centre_eV": -3.39, "lower_mark_eV": -4.2, "upper_mark_eV": -0.9}, "Mo 4d": {"electrons_per_atom": 3.4, "centre_eV": -3.15, "lower_mark_eV": -4.3, "upper_mark_eV": -2.4}, "O 2p": {"electrons_per_atom": 4.8, "centre_eV": -1.51, "lower_mark_eV": -4.0, "upper_mark_eV": -0.2}}, "shares_within_0.3_eV_of_the_valence_band_top_percent": {"O 2p": 98, "the rest": 2}, "shares_within_0.3_eV_of_the_conduction_band_bottom_percent": {"Tl 6s": 36, "Mo 4d": 25, "O 2p": 21, "the rest": 16}, "shares_of_the_highest_filled_state_percent": {"O 2p": 99, "the rest": 1}, "shares_of_the_lowest_empty_state_percent": {"Tl 6s": 35, "Mo 4d": 29, "O 2p": 22, "the rest": 15}}, "ground_state": {"method": "r²SCAN", "program": "our DFT code", "energy_above_hull_meV_per_atom": 22, "magnetic_order": "none"}, "notes_on_the_results": {"notes": ["The highest energy at which K 3p holds most of the states is −10.56 eV, and the next band begins 1.20 eV above that.", "The remaining notes are on the crystal's structure and ground state.", "Another structure of this formula, one built by analogy with a form of KLaMo₂O₈, in space group C2/c, lies 22 meV per atom below the crystal."]}, "run_times": {"this_property": ["Our DFT code, r²SCAN single point with density of states (12 atoms, 100 k-points, 968-point k-mesh for the density of states): 6 s on 16 vCPUs (AMD EPYC)."]}}